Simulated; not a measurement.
{"formula": "Y8SbAs3Te4", "space_group": "R-3m", "property": "electric field gradients and quadrupole couplings", "method": {"name": "r²SCAN+rVV10", "program": "dft", "known_error": "In our tests on 74 crystals, 83 quadrupole couplings of various elements lay typically 10% from the measured ones, and within 25% four times in five, though small ones can be far off."}, "notes": ["The gradients are for atoms at rest. Vzz is the tensor's principal value of largest size. A coupling is the size of eQVzz/h, for the isotope's tabulated quadrupole moment Q (Stone, IAEA, INDC(NDS)-0833, 2021). A site's number counts its element's sites in the structure's order.", "Spin–orbit coupling is left out, which can move the gradients at and beside Sb and Te. In our tests it moved some heavy elements' by next to nothing, and Bi's in Bi₂Se₃ by over half."], "caution": "Some of these results are doubtful; see the notes after them.", "values": {"sites": {"Y1": {"Vzz_1e21_V_per_m2": 0.03}, "Y2": {"Vzz_1e21_V_per_m2": -0.85, "asymmetry": 0.45}, "Sb": {"Vzz_1e21_V_per_m2": 1.11, "asymmetry": 0.0, "isotope": "121Sb", "quadrupole_coupling_size_MHz": 14.6, "highest_NQR_line_MHz": 4.38}, "As": {"Vzz_1e21_V_per_m2": 0.82, "asymmetry": 0.92, "Vzz_axis": "along c", "isotope": "75As", "quadrupole_coupling_size_MHz": 6.2, "highest_NQR_line_MHz": 3.51}, "Te1": {"Vzz_1e21_V_per_m2": 2.46, "asymmetry": 0.0}, "Te2": {"Vzz_1e21_V_per_m2": -2.37, "asymmetry": 0.64}}}, "structure": {"cell": {"a": 8.46, "c": 21.181}, "sites": [["Y", "6c", 0, 0, 0.2609], ["Y", "18h", 0.1609, 0.8391, 0.5922], ["Sb", "3a", 0, 0, 0], ["As", "9e", 0.5, 0, 0], ["Te", "3b", 0, 0, 0.5], ["Te", "9d", 0.5, 0, 0.5]], "relaxed_in": "r²SCAN+rVV10", "starting_structure": "a calculated one from the Alexandria database"}, "ground_state": {"method": "r²SCAN+rVV10", "program": "dft", "energy_above_hull_meV_per_atom": 19, "magnetic_order": "none"}, "notes_on_the_results": {"notes": ["By Löwdin's projections, As's p orbital along the axis of Vzz holds 1.37 electrons, and the two across it 1.35 each on average. These counts move charge from anions to cations, so they compare only between sites with like neighbours, and to about 0.03 electron. In our tests an imbalance of under 0.2 electron followed the gradient poorly.", "At Y1, Y2, Sb, Te1 and Te2, a coarser mesh of k-points may change the gradient by up to a quarter, or by 0.04 × 10²¹ V/m² where it is small.", "At Y1 the asymmetry comes out as 0.00. Only Vzz is given as a value, and it shows only that the gradient is near zero, since in a metal so small a one may be mostly the k-mesh's noise.", "Where the asymmetry is near 1, Vzz's sign and axis say little."]}, "run_times": {"this_property": ["r²SCAN+rVV10 single point with electric field gradients, 2 runs (16 atoms): 19 s (432 k-points) and 30 s (6×6×6 k-mesh) on 16 vCPUs.", "r²SCAN+rVV10 single point (16 atoms, 8×8×8 k-mesh): 20 s on 16 vCPUs (AMD EPYC).", "Together these used 18 vCPU-minutes."]}}